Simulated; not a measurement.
{"formula": "Ra2Ag5AmS6", "space_group": "C2/m", "property": "electric field gradients and quadrupole couplings", "method": {"name": "r²SCAN", "program": "dft", "known_error": "In our tests on 74 crystals, none a known magnet or with a U, 83 quadrupole couplings lay typically 10% from the measured ones, but small ones can be far off, and in four salts with nearly degenerate d orbitals Fe's Mössbauer splittings were mostly 1.6 to 3 times too large."}, "notes": ["The gradients are for atoms at rest. Vzz is the tensor's principal value of largest size. A coupling is the size of eQVzz/h, for the isotope's tabulated quadrupole moment Q (Stone, IAEA, INDC(NDS)-0833, 2021). A site's number counts its element's sites in the structure's order.", "Spin–orbit coupling is left out, which can move the gradients at and beside Am. In our tests it moved some heavy elements' by next to nothing, and Bi's in Bi₂Se₃ by over half.", "We haven't compared a gradient at Ra with measurement, so the known error doesn't cover it.", "The gradients are those of the magnetic state, whose order, uneven filling of the orbitals or slight distortion can give a site a gradient or an asymmetry that the structure's symmetry forbids. Where it makes a site's atoms differ, the largest is given. An NQR line leaves out the hyperfine field of that order, which would split it.", "The remaining notes are on the crystal's structure and ground state.", "Nearly all the compounds of Am and Ra from which the hull is built are copies of like elements' compounds, so a missing competing phase is likelier than usual.", "A partly filled 5f shell has several states in r²SCAN, and a calculation can end in one that is up to 0.1 eV per atom above the lowest, with another gap and another ranking of the magnetic orders. In our tests against measurement, r²SCAN bound trivalent americium too weakly, by about 0.8 eV for each Am atom, and tetravalent by 0.4. So it can make americium divalent where it really isn't.", "The ground state's moments on americium are the spins alone, without the orbital moments that spin–orbit coupling brings. In trivalent americium, the usual kind, the orbital moment cancels the spin, so americium may really have no moment.", "r²SCAN puts the filled 5f levels of americium too high and the empty ones too low, which can close a gap, and then makes its magnetic order unreliable.", "r²SCAN can give a metal moments that are too large, or that the real one lacks, and can choose the wrong order."], "caution": "Some of these results are doubtful; see the notes after them.", "structure": {"cell": {"a": 14.161, "b": 4.297, "c": 11.183, "beta": 93.64}, "sites": [["Ag", "2a", 0, 0, 0], ["Ag", "4i", 0.0227, 0, 0.254], ["Ag", "4i", 0.3613, 0, 0.0394], ["Ra", "4i", 0.2506, 0, 0.7102], ["Am", "2d", 0, 0.5, 0.5], ["S", "4i", 0.1256, 0, 0.4529], ["S", "4i", 0.158, 0, 0.092], ["S", "4i", 0.4199, 0, 0.2613]], "relaxed_in": "r²SCAN", "starting_structure": "a guess, made by putting other elements into another crystal's structure, with its cell estimated from like compounds, by learned potentials and a fit to DFT's volumes"}, "values": {"sites": {"Ag1": {"Vzz_1e21_V_per_m2": -15.1, "asymmetry": 0.21}, "Ag2": {"Vzz_1e21_V_per_m2": 1.04, "asymmetry": 0.66}, "Ag3": {"Vzz_1e21_V_per_m2": 10.9, "asymmetry": 0.07}, "Ra": {"Vzz_1e21_V_per_m2": -5.18, "asymmetry": 0.9}, "Am": {"Vzz_1e21_V_per_m2": null}, "S1": {"Vzz_1e21_V_per_m2": 2.72, "asymmetry": 0.26, "Vzz_axis": "towards a neighbouring Ag", "isotope": "33S", "quadrupole_coupling_size_MHz": 4.56, "highest_NQR_line_MHz": 2.31}, "S2": {"Vzz_1e21_V_per_m2": 4.25, "asymmetry": 0.04, "Vzz_axis": "at 13° to its shortest bond (to Ag)", "isotope": "33S", "quadrupole_coupling_size_MHz": 7.13, "highest_NQR_line_MHz": 3.57}, "S3": {"Vzz_1e21_V_per_m2": -1.7, "asymmetry": 0.28, "Vzz_axis": "along a", "isotope": "33S", "quadrupole_coupling_size_MHz": 2.85, "highest_NQR_line_MHz": 1.44}}}, "ground_state": {"method": "r²SCAN", "program": "dft", "energy_above_hull_meV_per_atom": 0, "magnetic_order": "ferromagnetic", "kind_of_order_is_decided_in_this_method": false}, "notes_on_the_results": {"notes": ["In 10²¹ V/m², Vzz comes out as −12.3 (asymmetry 0.47) at Am. That isn't given as a value, since the f shell may be partly filled, and this calculation can't be relied on for which of its orbitals are filled.", "By Löwdin's projections, S1's p orbital along the axis of Vzz holds 1.57 electrons, and the two across it 1.58 each on average; S2's p orbital along the axis of Vzz holds 1.58 electrons, and the two across it 1.67 each on average; S3's p orbital along the axis of Vzz holds 1.63 electrons, and the two across it 1.61 each on average. These counts move charge from anions to cations, so they compare only between sites with like neighbours, and to about 0.03 electron. In our tests an imbalance of under 0.2 electron followed the gradient poorly.", "At Ag1, Ag2, Ag3 and Ra, a coarser mesh of k-points may change the gradient by up to a quarter, or by 0.04 × 10²¹ V/m² where it is small.", "Where the asymmetry is near 1, Vzz's sign and axis say little.", "The remaining notes are on the crystal's structure and ground state.", "The magnetic order is undecided, since the lowest states are too close to rank with confidence.", "The ground state's bands, in r²SCAN, touch or overlap only slightly, and that functional can close a real gap."]}, "run_times": {"this_property": ["r²SCAN single point with electric field gradients, 2 runs (14 atoms, spin-polarised): 2.9 min (288 k-points) and 4.9 min (600 k-points) on 16 vCPUs (Intel Xeon).", "r²SCAN single point (14 atoms, 320 k-points, spin-polarised): 76 s on 16 vCPUs (AMD EPYC).", "Together these used 2.4 vCPU-hours."]}}